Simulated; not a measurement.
{"formula": "CuAlTeSe", "space_group": "Cc", "property": "Seebeck coefficient against doping and temperature", "of": {"carriers": "holes"}, "method": {"name": "Boltzmann equation at a constant relaxation time, on HSE06's bands with spin–orbit coupling, as our own script fitted them to its levels and r²SCAN's", "program": "The DFT code and BoltzTraP2 26.3.1"}, "notes": ["BoltzTraP2 interpolated the bands from 348 k-points that symmetry leaves distinct, and misses further points near the edges by about 2 meV.", "Each mass is that of one parabolic band with as many holes and the same conductivity or Seebeck coefficient.", "The values without an axis are for grains of all orientations side by side. In so low a symmetry the axes are the conductivity's principal ones, which are found anew at each doping and temperature.", "While one sign of carrier conducts, the coefficient depends on how the relaxation time changes with energy, and not on its length. The second set of values has scattering in proportion to the density of states, which in doped crystals missed measurements by more, nearly always falling short, and sometimes had the wrong sign.", "Doping only moves the Fermi level in the static crystal's bands, which is crude at 10²¹ per cm³. Phonon drag and polarons are left out, and whether the crystal can be so doped or so heated isn't calculated.", "The remaining notes are on the crystal's structure and ground state.", "r²SCAN puts Cu's and Ag's filled d levels too high, so such a compound's gap is typically 0.6 to 1.1 eV too narrow, and can close."], "caution": "Some of these results are doubtful; see the notes after them.", "structure": {"cell": {"a": 8.228, "b": 8.225, "c": 7.037, "beta": 124.99}, "sites": [["Cu", "4a", 0, 0.1375, 0], ["Al", "4a", 0.0245, 0.3869, 0.499], ["Te", "4a", 0.1355, 0.1218, 0.7498], ["Se", "4a", 0.1385, 0.3758, 0.2491]], "relaxed_in": "r²SCAN", "starting_structure": "a calculated one from the Open Quantum Materials Database"}, "values": {"net_doping_per_cm3": [1e+18, 1e+19, 1e+20, 1e+21], "seebeck_coefficient_microvolt_per_K": {"300 K": [422, 239, 118, 53], "600 K": [579, 385, 216, 101], "900 K": [671, 474, 288, 138]}, "seebeck_coefficient_with_scattering_by_density_of_states_microvolt_per_K": {"300 K": [327, 145, 36, 6], "600 K": [453, 259, 100, 23], "900 K": [537, 341, 161, 45]}, "seebeck_coefficient_by_axis_microvolt_per_K": {"best conducting": {"300 K": [404, 219, 98, 59], "600 K": [551, 357, 194, 112], "900 K": [652, 456, 278, 150]}, "second": {"300 K": [440, 257, 127, 51], "600 K": [589, 394, 218, 96], "900 K": [694, 497, 302, 131]}, "third": {"300 K": [447, 265, 141, 47], "600 K": [613, 418, 242, 92], "900 K": [671, 473, 284, 131]}}, "conductivity_over_relaxation_time_1e18_per_ohm_m_s": {"300 K": [0.05, 0.47, 3.8, 29], "600 K": [0.038, 0.38, 3.4, 27], "900 K": [0.032, 0.32, 3.0, 25]}, "conductivity_over_relaxation_time_by_axis_1e18_per_ohm_m_s": {"best conducting": {"300 K": [0.08, 0.73, 4.8, 33], "600 K": [0.05, 0.48, 4.1, 31], "900 K": [0.037, 0.37, 3.4, 29]}, "second": {"300 K": [0.039, 0.38, 3.5, 27], "600 K": [0.034, 0.33, 3.2, 26], "900 K": [0.03, 0.3, 2.9, 24]}, "third": {"300 K": [0.032, 0.31, 3.0, 26], "600 K": [0.031, 0.31, 3.1, 24], "900 K": [0.029, 0.28, 2.8, 22]}}, "fermi_level_below_the_valence_band_top_eV": {"300 K": [-0.06, 0.01, 0.1, 0.29], "600 K": [-0.2, -0.07, 0.06, 0.27], "900 K": [-0.37, -0.19, 0.0, 0.24]}, "conductivity_mass_in_electron_masses": {"300 K": [0.56, 0.59, 0.75, 0.98], "600 K": [0.74, 0.75, 0.82, 1.0], "900 K": [0.89, 0.89, 0.93, 1.1]}, "seebeck_mass_in_electron_masses": {"300 K": [0.57, 0.62, 0.96, 1.8], "600 K": [0.97, 0.99, 1.2, 1.8], "900 K": [1.3, 1.3, 1.4, 1.8]}, "highest_power_factor_over_relaxation_time_1e10_W_per_m_K2_s": {"300 K": 8.0, "600 K": 28, "900 K": 48}, "doping_at_that_power_factor_per_cm3": {"300 K": 1e+21, "600 K": 1e+21, "900 K": 1e+21}, "seebeck_coefficient_at_that_power_factor_microvolt_per_K": {"300 K": 53, "600 K": 101, "900 K": 138}, "with_a_coefficient_of_at_least_100_microvolt_per_K": {"highest_power_factor_over_relaxation_time_1e10_W_per_m_K2_s": {"300 K": 6.3}, "doping_at_that_power_factor_per_cm3": {"300 K": 2e+20}, "seebeck_coefficient_at_that_power_factor_microvolt_per_K": {"300 K": 100}}, "gap_of_these_bands_eV": 2.08}, "ground_state": {"method": "r²SCAN", "program": "dft", "energy_above_hull_meV_per_atom": 16, "magnetic_order": "none"}, "notes_on_the_results": {"notes": ["The bands are r²SCAN's, corrected by a fit to HSE06's own levels at 49 k-points. Near the edges the fit misses a point that is left out of it by about 4 meV, on average.", "The bands have a gap of 2.08 eV, against a gap of 1.46 eV in r²SCAN with spin–orbit coupling.", "Within 0.3 eV of their top, the valence bands have maxima at Γ (one valley) and at Γ (one valley, 0.12 eV lower).", "The highest power factor is sought among the dopings of 10¹⁷ to 10²¹ per cm³ that give the coefficient the carriers' own sign, and leave the Fermi level within 0.5 eV of the gap. At 300, 600 and 900 K it is still rising at one of those limits. At 300 K its coefficient is under 100 μV/K in size, so the carriers' own conduction of heat would leave a poor thermoelectric."], "on_the_method": {"known_error": "In our only tests with gaps over 1 eV in r²SCAN, on three oxides and TiCoSb, whose gaps reach 2.2 eV, it fell short of all 14 measured coefficients, typically by a third."}}, "run_times": {"this_property": ["r²SCAN+SOC single point with band energies, 8 runs (8 atoms, 60 k-points): from 15 s (bands at 7 k-points) to 62 s (bands at 96 k-points) on 16 vCPUs (AMD EPYC), summing to 4.1 min.", "Gaussian-process model of a hybrid's correction to the bands, 3 runs: 2 to 3 s each on 4 vCPUs (Intel Xeon), summing to 8 s.", "HSE06+SOC single point with band energies, 2 runs (8 atoms, 16 k-points, light settings): 4.0 min (bands at 18 k-points) and 5.7 min (bands at 23 k-points) on 16 vCPUs (AMD EPYC).", "BoltzTraP2, band interpolation and Boltzmann transport (8 atoms, 16 bands, 348 irreducible k-points): 26 s on 4 vCPUs (Intel Xeon).", "BoltzTraP2, band interpolation and search for valleys (8 atoms, 16 bands, 348 irreducible k-points): 21 s on 4 vCPUs (Intel Xeon).", "Together these used 3.7 vCPU-hours."]}}